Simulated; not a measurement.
{"formula": "AgFe(CO3)2", "space_group": "R-3", "property": "electronic permittivity and Born charges", "method": {"name": "HSE06 perturbation theory, with the ions held, on the structure from r²SCAN+U (U = 2.5 eV on Fe), in its magnetic order and averaged over that order's domains", "program": "dft", "known_error": "In our tests of HSE06 on 15 magnetic insulators, beside four in which it gave no value or didn't finish, the electronic permittivity was typically 6% from the measured one, and no crystal's mean error was much over 10%, except in two compounds of Eu, whose values were 20 and 51% too high."}, "notes": ["The indices and the reflectance, at normal incidence, hold well below the gap and above the vibrations, and the polarisability is by Clausius and Mossotti's relation. A single permittivity is a mean over directions, and the single index and the reflectance follow from the mean electronic permittivity. The principal indices are listed lowest first, and the birefringence is their spread.", "Tensors have x along a and y in the plane of a and b, and a Born tensor is that of the atom at its site's listed position, with a row for each direction of the field.", "The structure's stability wasn't tested in HSE06.", "The remaining notes are on the crystal's structure and ground state.", "A non-collinear magnetic order, of which none was calculated, may be lower.", "In our tests on oxides, the gap in r²SCAN with a U missed measured ones by 0.5 eV on average, and was about as often too wide as too narrow.", "r²SCAN+U can choose the wrong magnetic order, or give one to a crystal that really has none."], "structure": {"cell": {"a": 4.797, "c": 16.345}, "sites": [["Ag", "3a", 0, 0, 0], ["Fe", "3b", 0, 0, 0.5], ["C", "6c", 0, 0, 0.2366], ["O", "18f", 0.0418, 0.2861, 0.2378]], "relaxed_in": "r²SCAN+U (U = 2.5 eV on Fe)", "starting_structure": "a calculated one from the Alexandria database"}, "values": {"electronic_permittivity": 3.74, "refractive_index": 1.93, "principal_refractive_indices": [1.743, 2.023, 2.023], "birefringence": 0.279, "reflectance_below_the_gap": 0.101, "electronic_polarisability_Å3_per_formula_unit": 12.4, "electronic_permittivity_tensor": [[4.09, 0, 0], [0, 4.09, 0], [0, 0, 3.04]], "born_charges_e": [{"site": "Ag", "mean": 1.44, "tensor": [[1.36, 0.06, 0], [-0.06, 1.36, 0], [0, 0, 1.62]]}, {"site": "Fe", "mean": 4.09, "tensor": [[4.53, -0.58, 0], [0.58, 4.53, 0], [0, 0, 3.2]]}, {"site": "C", "mean": 2.79, "tensor": [[4.0, 0.52, 0], [-0.52, 4.0, 0], [0, 0, 0.37]]}, {"site": "O", "mean": -1.85, "tensor": [[-1.43, 0.31, 0.24], [0.48, -3.2, 0.42], [0.21, 0.29, -0.93]]}]}, "ground_state": {"method": "r²SCAN+U", "program": "dft", "energy_above_hull_meV_per_atom": 0, "magnetic_order": "antiferromagnetic"}, "run_times": {"this_property": ["HSE06 single point (20 atoms, 24 k-points, spin-polarised): 44 s on 16 vCPUs (Intel Xeon).", "HSE06 DFPT permittivity and Born charges with their ground state (20 atoms, 24 k-points, further k-points of its own for the field's response, spin-polarised): 5.4 min on 32 vCPUs (Intel Xeon).", "Together these used 3.1 vCPU-hours."]}}